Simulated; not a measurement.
{"film": "amorphous In₂O₃", "defect": "two H in an oxygen vacancy", "method": "Plane-wave PAW DFT in VASP 6.6.1, with the potentials In_d, Ga_d_GW, Zn, O and H, at 450 eV, in a periodic amorphous cell of about 72 metal atoms, made self-consistent at the one k-point (¼, ¼, ¼). Each run begins with a rough one in PBEsol, which in a charged cell gives a BRMIX warning, as it starts from neutral atoms. Every run is a single point at a structure that r²SCAN relaxed in our DFT code, in a cell that a learned potential had quenched. A defect's structure is a minimum from a search about one site. It needn't be the lowest there, nor its charge the stable one. The cell has one defect for about 100 O, and a uniform background cancels any charge. Its O are matched to the perfect film's by the least movement, which also names any vacant site, and a distance from the defect is from the nearest of that site and its H. r²SCAN and LAK are meta-GGAs, and HSE06 is a screened hybrid. A quadrupole coupling, as NMR sees it, is C_Q = eQV_zz/h, where V_zz is the largest principal value in size of the electric field gradient at the nucleus, with the atoms at rest and no spin. η is that tensor's asymmetry, from 0 to 1, and near 1 the sign of C_Q means little. Q is 2.85783 for ²H, −25.58 for ¹⁷O, 772 for ¹¹⁵In, 107 for ⁷¹Ga and 122 for ⁶⁷Zn, in mb (Pyykkö, Mol. Phys. 116, 1328, 2018), the last good to 8%. The cores are frozen, so their polarisation is left out. The atoms described are any H, any hydroxyl's O, the nearest metal to any H on metal and, where electrons are trapped, the nearby metal or pair of metals whose spheres gain most s electrons in r²SCAN. Beside an H, those must also match the metals that hold the electrons in our DFT code. If that leaves no O or no metal, the most changed one is added, which is that within 4 Å whose 1s level the defect moves most, up or down. In, Ga and Zn count as bonded to O within 2.65, 2.35 and 2.5 Å, and to H within 2.45, 2.2 and 2.25, and H to O within 1.3.", "film's_making": "The film is modelled by 7 cubic, periodic and stoichiometric cells of 180 atoms, with no surface and no hydrogen of their own. A learned potential cooled each from a melt, at 30 K/ps from 1,900 to 700 K, at no pressure. Most compositions were cooled more slowly, but those like this one then tend to crystallise. 5 more of this film's cells were dropped for beginning to crystallise. r²SCAN relaxed the cells to zero pressure, though a cube keeps a shear stress of about 1 GPa, and aged them: it put a vacancy (neutral, and +2) or a proton at each O, or a hydride beside each metal atom, relaxed, undid that and relaxed again, and kept any form that was over 0.04 eV lower with no O–O or metal–metal bond. A wider search can still find lower ones. A sputtered or ALD film isn't made so, and its structure may differ.", "known_errors": "Against PySCF's r²SCAN with all electrons in 11 small molecules, the gradients at In, Ga and Zn were on average 10 to 12% too small with the usual potentials, and 2 to 4% with semicore ones, which free the next s and p shells. With either they were about 4% too small at O, and 3% too large at H. In four cells of amorphous InGaZnO₄, semicore potentials raised In's by 10%, Ga's by 9% and Zn's by 4%. No value here is corrected for that. In five defects' cells with the usual potentials, a cutoff of 600 eV or four k-points moved an element's in r²SCAN by under 1% on average. No larger cell was tried, and no second code has repeated a film.", "lab_check": "Against seven measured couplings of Zn, Ga and O in crystalline oxides and hydroxides, r²SCAN's median miss was 20%, which misses our bar of 15%, LAK's 20% and HSE06's 18%. r²SCAN's were 20 to 26% too small at three Ga, 43% at the one Zn, and up to 17% too large at three O. With semicore potentials, which we tried afterwards, its median miss was 18%. We found none at In or H, or in a film.", "series": "Quadrupole couplings: pairs of H in oxygen vacancies in amorphous In₂O₃", "cell": {"name": "cell 3, site 153", "atoms_with_no_defect": "In72 O108", "side_Å": 13.46, "film's_density_g/cm³": 6.77}, "charge": "0", "hydrogen_is": "two H on metals", "metals_about_the_vacant_site_in_the_perfect_film": "In4", "atoms_within_4_Å_of_the_defect_or_described_below,_by_their_numbers_in_this_cell,_xyz_in_Å": "the vacant site: -0.54 -0.08 -0.51; H 179: 0.00 0.00 0.00; H 180: -1.35 0.11 -1.59; In 26: -0.68 -1.17 -2.64; In 52: 0.90 -0.68 1.44; In 65: -0.14 1.69 -0.75; O 167: -3.66 0.82 -1.67; O 154: 0.43 1.27 2.03; O 90: -0.90 2.42 -2.71; O 155: 1.26 0.17 -2.46; O 169: -2.70 -2.10 -2.32; In 32: -2.74 1.51 -3.44; O 106: -2.16 1.81 0.57; O 83: -2.19 -1.72 0.89; O 171: -1.14 0.23 -4.32; O 177: 2.47 -1.20 -0.10; In 69: -3.20 0.04 1.07; O 136: 0.48 -2.75 1.41; O 156: 2.01 2.27 -0.78; O 113: 0.44 -2.78 -1.81; In 35: 0.58 1.49 -4.04; In 37: -4.49 -0.91 -2.53; In 49: -1.35 2.09 2.67; In 2: 2.35 -1.87 -2.08; In 12: -3.91 2.61 -0.56; O 126: -0.26 -1.31 3.54; In 3: -3.22 -2.96 -0.43; O 143: -3.85 -0.21 -4.42; O 94: -1.03 -2.57 -4.35; O 82: 2.71 -1.12 2.57; O 119: -0.24 3.90 -0.66", "nuclei": [{"nucleus": "²H of atom 179", "is": "an H on metal", "neighbours_(and_how_many_O_each_metal_has)": "In at 1.83 Å (5 O), In at 1.86 Å (4 O); nearest O at 2.43 and 2.75 Å; H at 2.09 Å", "C_Q_MHz": {"r²SCAN": 0.068, "LAK": 0.071, "HSE06": 0.07}, "η": {"r²SCAN": 0.28, "LAK": 0.28, "HSE06": 0.28}}, {"nucleus": "²H of atom 180", "is": "an H on metal", "neighbours_(and_how_many_O_each_metal_has)": "In at 1.78 Å (5 O), In at 2.16 Å (4 O); nearest O at 2.42 and 2.60 Å; H at 2.09 Å", "C_Q_MHz": {"r²SCAN": 0.052, "LAK": 0.054, "HSE06": 0.053}, "η": {"r²SCAN": 0.14, "LAK": 0.16, "HSE06": 0.14}}, {"nucleus": "¹⁷O of atom 154", "is": "the most changed O within 4 Å", "neighbours_(and_how_many_O_each_metal_has)": "In at 2.06 Å (6 O), In at 2.09 Å (5 O), In at 2.09 Å (5 O)", "from_the_defect_Å": 2.43, "in_the_perfect_film": "In at 2.08 Å (5 O), In at 2.12 Å (5 O), In at 2.16 Å (5 O), In at 2.59 Å (6 O)", "moved_from_there_Å": 0.25, "in_the_perfect_film_in_r²SCAN": {"C_Q_MHz": -3.22, "η": 0.72}, "C_Q_MHz": {"r²SCAN": 3.31, "LAK": 3.01, "HSE06": 3.55}, "η": {"r²SCAN": 0.9, "LAK": 0.96, "HSE06": 0.88}}, {"nucleus": "¹¹⁵In of atom 52", "is": "the nearest metal to an H on metal", "neighbours": "O at 2.09, 2.11, 2.18, 2.26 and 2.47 Å; H at 1.83 Å; nearest metal In at 3.09 Å", "from_the_defect_Å": 1.83, "in_the_perfect_film": "O at 2.08, 2.08, 2.12, 2.18 and 2.31 Å; nearest metal In at 3.16 Å", "moved_from_there_Å": 0.41, "in_the_perfect_film_in_r²SCAN": {"C_Q_MHz": -228, "η": 0.06}, "C_Q_MHz": {"r²SCAN": 268, "LAK": 268, "HSE06": 277}, "η": {"r²SCAN": 0.81, "LAK": 0.79, "HSE06": 0.84}}, {"nucleus": "¹¹⁵In of atom 26", "is": "the nearest metal to an H on metal", "neighbours": "O at 2.13, 2.24, 2.24, 2.24 and 2.36 Å; H at 1.78 Å; nearest metal In at 3.16 Å", "from_the_defect_Å": 1.78, "in_the_perfect_film": "O at 2.11, 2.16, 2.17, 2.22, 2.30 and 2.31 Å; nearest metal In at 3.08 Å", "moved_from_there_Å": 0.25, "in_the_perfect_film_in_r²SCAN": {"C_Q_MHz": -130, "η": 0.35}, "C_Q_MHz": {"r²SCAN": -269, "LAK": -269, "HSE06": -281}, "η": {"r²SCAN": 0.49, "LAK": 0.49, "HSE06": 0.5}}], "other_atoms_within_4_Å": {"columns": "the atom (and its neighbours), its distance from the defect in Å, C_Q in MHz in the perfect film in r²SCAN, the same here in r²SCAN, LAK and HSE06, and η here in r²SCAN", "rows": ["In 65 (4 O and 2 H, was 6 O) 1.84 -259 -236 -237 -246 0.82", "O 167 (In3, was In4) 2.42 2.78 5.52 5.22 5.84 0.30", "O 90 (In4) 2.60 -1.86 -2.00 -1.94 -2.07 0.84", "O 155 (In4) 2.67 5.52 3.90 3.72 4.15 0.17", "O 169 (In4) 2.69 -2.18 -1.49 -1.40 -1.63 0.58", "In 32 (6 O, was 5 O) 2.70 -242 -222 -221 -234 0.72", "O 106 (In4) 2.71 1.77 2.89 2.74 3.07 0.82", "O 83 (In3) 2.71 5.66 4.90 4.56 5.14 0.32", "O 171 (In4) 2.74 1.62 -1.67 -1.46 -1.82 0.56", "O 177 (In3) 2.75 4.87 4.72 4.35 4.98 0.68", "In 69 (4 O, was 6 O) 3.09 -237 224 222 238 0.62", "O 136 (In4) 3.13 -1.64 1.96 1.84 2.10 0.57", "O 156 (In4) 3.13 -2.54 -2.24 -2.09 -2.34 0.51", "O 113 (In3) 3.15 4.08 4.28 3.97 4.55 0.62", "In 35 (6 O) 3.40 104 89 88 94 0.93", "In 37 (5 O, was 6 O) 3.43 199 179 176 188 0.06", "In 49 (6 O, was 5 O) 3.65 -230 -307 -308 -323 0.42", "In 2 (6 O) 3.65 203 270 268 283 0.61", "In 12 (5 O) 3.73 -185 156 154 166 0.94", "O 126 (In4, was In3) 3.78 2.54 -1.82 -1.79 -1.81 0.78", "In 3 (5 O) 3.78 122 -127 -125 -133 0.96", "O 143 (In4) 3.79 -2.52 -2.71 -2.53 -2.89 0.37", "O 94 (In4) 3.86 -1.76 -1.28 -1.11 -1.43 0.68", "O 82 (In4) 3.90 2.97 -2.57 -2.40 -2.71 0.86", "O 119 (In4) 3.97 1.52 1.64 1.46 1.73 0.04"]}, "run_times": ["r²SCAN ground state, with core levels and field gradients, in VASP, 2 runs (180 to 181 atoms): 461 to 689 s each on 16 vCPUs (AMD EPYC, Intel Xeon).", "LAK ground state, with core levels and field gradients, in VASP (181 atoms): 926 s on 16 vCPUs (AMD EPYC).", "HSE06 ground state, with core levels and field gradients, in VASP (181 atoms): 2,737 s on 16 vCPUs (AMD EPYC)."]}